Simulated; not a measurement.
{"formula": "La3Sn4", "space_group": "Cmcm", "property": "Mössbauer parameters", "of": {"nucleus": "119Sn"}, "method": {"name": "r²SCAN", "program": "dft", "known_error": "In our tests its isomer shifts missed 27 measured ones by 0.12 mm/s on average, and its splittings were typically a quarter off, and too large for tin(II)."}, "notes": ["The parameters are for atoms at rest. Velocities are for the γ ray of 23.87 keV. The splitting has the sign of eQVzz, for the excited level's tabulated quadrupole moment Q of −132 mb (Stone, IAEA, INDC(NDS)-0833, 2021). A site's number counts its element's sites in the structure's order.", "The isomer shift is against CaSnO₃ or SnO₂, from the density at the nucleus by a straight line that is fitted to the measured shifts of 27 sites. How well it ranks similar crystals hasn't been tested.", "Spin–orbit coupling is left out, which can move the gradients at and beside Sn. In our tests it moved some heavy elements' by next to nothing, and Bi's in Bi₂Se₃ by over half.", "Where the asymmetry is near 1, the signs and Vzz's axis say little."], "structure": {"cell": {"a": 4.578, "b": 11.982, "c": 15.995}, "sites": [["La", "4c", 0, 0.0447, 0.25], ["La", "8f", 0, 0.3288, 0.097], ["Sn", "4a", 0, 0, 0], ["Sn", "4c", 0, 0.7737, 0.25], ["Sn", "8f", 0, 0.3829, 0.6077]], "relaxed_in": "r²SCAN", "starting_structure": "a calculated one from the Materials Project"}, "values": {"sites": {"Sn1": {"isomer_shift_mm_per_s": 2.37, "quadrupole_splitting_mm_per_s": 2.66, "Vzz_1e21_V_per_m2": -29.4, "asymmetry": 0.76, "Vzz_axis": "at 89° to its shortest bond (to Sn)"}, "Sn2": {"isomer_shift_mm_per_s": 1.96, "quadrupole_splitting_mm_per_s": 0.88, "Vzz_1e21_V_per_m2": -10.1, "asymmetry": 0.59, "Vzz_axis": "along a"}, "Sn3": {"isomer_shift_mm_per_s": 2.04, "quadrupole_splitting_mm_per_s": 1.94, "Vzz_1e21_V_per_m2": 20.4, "asymmetry": 0.98}}, "mean_isomer_shift_mm_per_s": 2.1}, "ground_state": {"method": "r²SCAN", "program": "dft", "energy_above_hull_meV_per_atom": 0, "magnetic_order": "none"}, "notes_on_the_results": {"notes": ["At Sn3 the asymmetry is so near 1 that the quadrupole splitting and Vzz have no sign.", "By Löwdin's projections, Sn1's valence shell holds 1.51 s and 2.65 p electrons, of which the p orbital along the axis of Vzz holds 1.15 electrons, and the two across it 0.75 each on average; Sn2's valence shell holds 1.37 s and 2.96 p electrons, of which the p orbital along the axis of Vzz holds 1.11 electrons, and the two across it 0.92 each on average; Sn3's valence shell holds 1.40 s and 2.92 p electrons, of which the p orbital along the axis of Vzz holds 1.16 electrons, and the two across it 0.88 each on average. These counts move charge from anions to cations, so they compare only between sites with like neighbours, and to about 0.03 electron. In our tests such counts followed large changes of a gradient, but not always those of about 10%. In a few test crystals an s electron was worth about +3.6 mm/s of shift, and a p electron −0.4."]}, "run_times": {"this_property": ["r²SCAN single point with electric field gradients, 2 runs (14 atoms): 12 s (216 k-points) and 23 s (480 k-points) on 16 vCPUs.", "r²SCAN single point (14 atoms, 216 k-points): 24 s on 16 vCPUs (AMD EPYC).", "Together these used 16 vCPU-minutes."]}}